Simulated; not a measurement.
{"formula": "C14H12O6S3", "space_group": "C2/c", "property": "effective masses", "method": {"name": "r²SCAN+rVV10 without spin–orbit coupling or phonons, as the bare bands' conductivity masses, averaged over each edge's carriers at 300 K", "program": "The DFT code and BoltzTraP2 26.3.1", "known_error": "We have no test on crystals of molecules, whose masses depend strongly on the functional, and whose real carriers often hop as small polarons."}, "notes": ["A carrier's mass is the harmonic mean over directions.", "The distance to the next band is the least at one k-point, among the states within 0.1 eV of the edge.", "Values are capped at 50 mₑ. A heavier mass is only rough, and the interpolation's noise can make it far too light."], "caution": "The crystal's structure or ground state is in some doubt; see the notes after the results.", "values": {"electron_mass_mₑ": 2.6, "electron_masses_by_direction_mₑ": {"along b": 1.5, "at 2° from c": 2.2, "at 2° from the normal to the bc plane": 41}, "electron_density_of_states_mass_mₑ": 2.7, "effective_density_of_conduction_states_at_300_K_per_cm3": 1.1e+20, "conduction_bottom_at": "Γ", "distance_to_the_next_conduction_band_eV": 0.21, "hole_mass_mₑ": 2.5, "hole_masses_by_direction_mₑ": {"along c": 0.84, "along b": "over 50", "normal to the bc plane": "over 50"}, "hole_density_of_states_mass_mₑ": 5.5, "effective_density_of_valence_states_at_300_K_per_cm3": 3.3e+20, "valence_top_at": "Γ", "distance_to_the_next_valence_band_eV": 0.51}, "structure": {"cell": {"a": 24.774, "b": 7.072, "c": 8.529, "beta": 103.97}, "sites": [["C", "8f", 0.0235, 0.019, 0.3183], ["C", "8f", 0.0408, 0.1988, 0.3739], ["C", "8f", 0.0874, 0.2005, 0.504], ["C", "8f", 0.105, 0.0178, 0.5467], ["C", "8f", 0.1519, 0.0356, 0.1797], ["C", "8f", 0.1922, 0.4955, 0.3546], ["C", "8f", 0.1989, 0.2862, 0.3369], ["H", "8f", 0.1071, 0.3241, 0.5677], ["H", "8f", 0.1521, 0.4699, 0.8793], ["H", "8f", 0.1952, 0.4304, 0.7451], ["H", "8f", 0.1958, 0.2072, 0.4443], ["H", "8f", 0.2251, 0.4509, 0.954], ["H", "8f", 0.2383, 0.2516, 0.3081], ["O", "8f", 0.0352, 0.4807, 0.1698], ["O", "8f", 0.1543, 0.2225, 0.2034], ["O", "8f", 0.1841, 0.0776, 0.7592], ["S", "4e", 0, 0.3746, 0.25], ["S", "8f", 0.0644, 0.1516, 0.9268]], "relaxed_in": "r²SCAN+rVV10", "starting_structure": "a measured one from the Crystallography Open Database"}, "ground_state": {"method": "r²SCAN+rVV10", "program": "dft", "energy_above_hull_meV_per_atom": 260, "magnetic_order": "none"}, "notes_on_the_results": {"notes": ["Holes, whose edge lies at Γ: 0.84 mₑ along c, 150 along b and 170 normal to the bc plane, with a harmonic mean of 2.49. Their density-of-states mass, with all bands and valleys, is 5.52 mₑ. At the edge's own wavevector, the next band lies 0.64 eV lower. Among the states within 0.1 eV of the edge, that vertical distance falls to about 0.51 eV.", "The remaining notes are on the crystal's structure and ground state.", "In our tests on crystals of molecules, so narrow a gap in r²SCAN+rVV10 was typically 25 to 40% narrower than HSE06's, which may itself be too narrow."]}, "run_times": {"this_property": ["r²SCAN+rVV10 single point with band energies, 5 runs (70 atoms, 15 k-points): from 27 s (bands at 31 k-points) to 3.0 min (bands at 320 k-points) on 16 vCPUs, summing to 6.0 min.", "BoltzTraP2, band interpolation and Boltzmann transport (70 atoms, 4 bands, 478 irreducible k-points): 3 s on 4 vCPUs (AMD EPYC).", "Together these used 96 vCPU-minutes."]}}